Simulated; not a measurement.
{"molecule": "HfFCl3", "what": "How trichlorofluorohafnium ionises, takes up an electron and breaks into ions, in the gas", "formula": "Cl3FHf", "about": "Each species is calculated as one molecule in vacuum, in its lowest form found. Molecules are chosen to fill series, and some have never been made.", "series": ["The ions of MFCl3, in the gas", "The ions of HfCl3X, in the gas", "The ions of HfFX3, in the gas", "The ions of HfF₄₋ₙClₙ, in the gas", "The ions of HfFClₙ, in the gas", "Ions by the loss of F from MFCl3, in the gas", "Ions by the loss of X from HfCl3X, in the gas", "Ions by the loss of F from HfFX3, in the gas", "Ions by the loss of F from HfF₄₋ₙClₙ, in the gas", "Ions by the loss of F from HfFClₙ, in the gas", "Ions by the loss of Cl from MFCl3, in the gas", "Ions by the loss of Cl from HfCl3X, in the gas", "Ions by the loss of X from HfFX3, in the gas", "Ions by the loss of Cl from HfF₄₋ₙClₙ, in the gas", "Ions by the loss of Cl from HfFClₙ, in the gas"], "method": {"program": "PySCF 2.15.1, with density fitting. Our own code converges most of its orbitals, by direct minimisation, moves the atoms, and does some of its sums in a faster order.", "structures": "Relaxed in ωB97X-D3(BJ) and def2-TZVP (def2-SVP on C and H past 12 atoms), with core potentials beyond Kr, and with diffuse s and p functions for an anion. Differences of its forces gave the harmonic vibrations. Hirshfeld's charges and spins rest on spherical, spin-restricted Hartree–Fock atoms in their ground configurations, with fractional fillings.", "search": "A neutral's shapes, conformers and spins were searched with the learned potential OrbMol-v2, and then with DFT. Each ion was relaxed in its likely spins, first in def2-SVP, from the neutral's structure, from forms that the potential proposed and, with up to 8 atoms, from stretched and bent ones. It's the lowest form that any start reached, even if its bonds changed. Other isomers weren't searched for, and may lie lower.", "energies": "Differences of single points on those structures, with all electrons and scalar relativity (X2C), in x2c-TZVPPall with diffuse s, p and d functions (on H, x2c-TZVPall with a diffuse s). Each electronic state is the lowest found in ωB97X-D3(BJ), and the other methods start from it. Open shells are unrestricted, and so is a singlet where that was found to lower it. The main method is ωB97M-V, whose VV10 term is added after convergence, and B2GP-PLYP is a double hybrid. Each species has the spin that is lowest in ωB97M-V, unless all three other functionals put another lower. PBE0, and r²SCAN more so, tend to spread a hole or an extra electron too widely, which makes such ions too stable. An anion counts only if it holds its electron, in ωB97M-V and at its own structure, since the energy of one that doesn't depends on the basis.", "CCSD(T)": "On BHandHLYP's determinant of the same state, in x2c-QZVPPall with diffuse s to f functions (on H, x2c-TZVPPall with diffuse s and p). The empty orbitals are cut to the natural ones with fillings over about 10⁻⁴, and MP2 adds the rest. The valence is correlated, with the outer core of groups 1 to 12 and the filled d shell of groups 13 and 14. It isn't extrapolated to a complete basis.", "shared_terms": "Every method's value includes the same spin–orbit shift, from two-component X2C with Boettger's screening, in a split-valence basis, with 30% exact and 70% non-collinear Slater exchange, whose spin part is scaled where a transition metal's spin would otherwise change. In tests that scaling itself lowered a state by up to 0.14 eV (2% of an ionisation energy), and which states had it isn't recorded. The shift can also miss much of a degenerate level's lowering, which matters most in small radicals of heavy metals. Adiabatic values and thresholds are for 0 K, with the same unscaled zero-point energies. Vertical ones have none. An affinity is positive where the anion lies below the neutral.", "neutrals_whose_search_was_refined_in_PBE0-D3(BJ)_in_dft": ["HfFCl3", "HfCl3", "HfFCl2"]}, "checks_against_measurements": ["On 24 measured vertical ionisation energies of transition metals' compounds (d⁰ and d¹⁰ halides and oxides, metallocenes and two carbonyls), ωB97M-V is off by a mean of 0.22 eV (2.3%), which passes the limit of 5% that was set beforehand, as do its trends. It had no case like this one, so this counts as unchecked.", "On 23 measured adiabatic ionisation energies of transition metals' compounds (small oxides, carbonyls, Cp compounds and three monofluorides), ωB97M-V is off by a mean of 0.22 eV (2.9%), which passes the limit of 5% that was set beforehand, as do its trends. It had no case like this one, so this counts as unchecked.", "On 36 measured adiabatic electron affinities of transition metals' compounds (mostly oxides and carbonyls, with only two halides), ωB97M-V is off by a mean of 0.20 eV (9.8%), which passes the limit of 12% that was set beforehand, as do its trends. It had no case like this one, so this counts as unchecked.", "On 14 measured vertical detachment energies (two thirds of them of metal halides' closed-shell anions), ωB97M-V is off by a mean of 0.13 eV (2.7%), but that is too few to judge. It gave no value for 1 more. Its mean signed error is -2.0%, and its largest is 0.22 eV. Its differences between related molecules are 17% off, and 5 of the 5 that are clearly not zero have the right sign. The other methods' mean errors are PBE0-D3(BJ) 11.1% on 14, r²SCAN-D4 15.0% on 14, B2GP-PLYP-D3(BJ) 5.4% on 14, CCSD(T) 1.2% on 14.", "On 16 measured thresholds of dissociative ionisation (of halomethanes, three hydrides and three carbonyls), ωB97M-V is off by a mean of 0.25 eV (2.1%), which passes the limit of 3% that was set beforehand, as do its trends. It had no case like this one, so this counts as unchecked.", "Vertical affinities and the other thresholds have no check of their own."], "check_of_the_search": "120 of these molecules, of up to 25 atoms, were drawn at random and calculated again from other starts, with twice the search. Of 63 main-group ones, 59 kept their ionisation energies and adiabatic affinity within 0.05 eV (about 0.5% of an ionisation energy), and in 1 a value changed by over 0.2 eV or only one search found the ion. Of 57 with a transition metal, 54 kept their ionisation energies and adiabatic affinity within 0.05 eV (about 0.5% of an ionisation energy), and in none a value changed by over 0.2 eV or only one search found the ion.", "check_in_a_second_code": "Psi4 1.11 repeated ωB97M-V's single points for 56 small molecules drawn at random, from its own first guess and with no search for the electronic state. Of 99 adiabatic ionisation energies and affinities, 88 agree within 0.02 eV (about 0.2% of an ionisation energy, or 1% of an affinity), and 9 differ by over 0.1 eV. In 8 of those Psi4's total energies are the higher, as they would be if it stopped in a higher state. The median difference is 0.3 meV. ", "ionisation": {"vertical_ionisation_energy": {"eV": {"ωB97M-V": 12.07, "PBE0-D3(BJ)": 11.61, "r²SCAN-D4": 11.35, "B2GP-PLYP-D3(BJ)": 11.92, "CCSD(T)": 12.15}, "agreement": "They agree on its sign, and span 0.80 eV (7% of ωB97M-V's).", "of_which_eV": {"spin–orbit": -0.01}}, "adiabatic_ionisation_energy": {"eV": {"ωB97M-V": 11.5, "PBE0-D3(BJ)": 11.32, "r²SCAN-D4": 11.29, "B2GP-PLYP-D3(BJ)": 11.5, "CCSD(T)": 11.6}, "agreement": "They agree on its sign, and span 0.31 eV (3% of ωB97M-V's).", "of_which_eV": {"zero-point": -0.01, "spin–orbit": 0.01}}, "the_ion's_relaxation_from_the_neutral's_structure_in_ωB97M-V_eV": -0.58, "the_orbital_that_is_emptied_in_ωB97M-V": {"percent_on": {"Cl 3p": 100}, "rms_radius_Å": 2.4, "without_that_electron_it_is_a": "doublet"}}, "attachment": {"vertical_electron_affinity": {"eV": {"ωB97M-V": 0.28, "PBE0-D3(BJ)": 0.29, "r²SCAN-D4": 0.27, "B2GP-PLYP-D3(BJ)": 0.11, "CCSD(T)": 0.1}, "agreement": "They agree on its sign, and span 0.19 eV (68% of ωB97M-V's).", "of_which_eV": {"spin–orbit": 0.1}}, "adiabatic_electron_affinity": {"eV": {"ωB97M-V": 1.01, "PBE0-D3(BJ)": 0.98, "r²SCAN-D4": 0.99, "B2GP-PLYP-D3(BJ)": 0.94, "CCSD(T)": 1.0}, "agreement": "They agree on its sign, and span 0.07 eV (7% of ωB97M-V's).", "of_which_eV": {"zero-point": 0.03, "spin–orbit": -0.03}}, "anion's_vertical_detachment_energy": {"eV": {"ωB97M-V": 2.35, "PBE0-D3(BJ)": 2.36, "r²SCAN-D4": 2.38, "B2GP-PLYP-D3(BJ)": 2.29, "CCSD(T)": 2.29}, "agreement": "They agree on its sign, and span 0.09 eV (4% of ωB97M-V's).", "of_which_eV": {"spin–orbit": 0.01}}, "the_ion's_relaxation_from_the_neutral's_structure_in_ωB97M-V_eV": -0.84, "the_extra_electron's_orbital_in_the_relaxed_anion_in_ωB97M-V": {"percent_on": {"Hf 5d": 58, "Hf 6s": 26, "Cl 3p": 7, "beyond the free atoms' filled and partly filled shells": 8}, "rms_radius_Å": 1.8, "without_that_electron_it_is_a": "singlet"}}, "breaking": {"a_threshold_is": "The least energy that an electron has to bring, for two parts at rest in their lowest forms. An ion can appear later than that, since no barrier or rate of breaking is calculated, and attachment happens only at the molecule's resonances, which aren't calculated either. A negative threshold means that the step gives out energy. To break a bond into neutrals or an ion pair, an electron usually has to excite the molecule first, which can take several eV more than the energy given. Only the breaks that are listed were calculated, and another, such as one within a ligand or the loss of H2 or HX, may need less.", "breaks": [{"parts": [{"species": "HfCl3", "name": "hafnium trichloride", "spins": {"HfCl3": "doublet", "HfCl3⁺": "singlet", "HfCl3⁻": "singlet"}, "in_ωB97M-V_eV": {"adiabatic ionisation energy": 7.78, "adiabatic electron affinity": 1.34}}, {"species": "F", "name": "fluorine atom", "spins": {"F": "doublet", "F⁺": "triplet", "F⁻": "singlet"}, "in_ωB97M-V_eV": {"adiabatic ionisation energy": 17.43, "adiabatic electron affinity": 3.34}}], "thresholds": [{"bond dissociation energy at 0 K": "HfFCl3 → HfCl3 + F", "eV": {"ωB97M-V": 6.85, "PBE0-D3(BJ)": 6.71, "r²SCAN-D4": 6.86, "B2GP-PLYP-D3(BJ)": 6.85, "CCSD(T)": 6.86}, "agreement": "They agree on its sign, and span 0.15 eV (2% of ωB97M-V's).", "of_which_eV": {"zero-point": -0.07, "spin–orbit": 0.03}}, {"dissociative ionisation": "e⁻ + HfFCl3 → HfCl3⁺ + F + 2 e⁻", "eV": {"ωB97M-V": 14.63, "PBE0-D3(BJ)": 14.46, "r²SCAN-D4": 14.64, "B2GP-PLYP-D3(BJ)": 14.61, "CCSD(T)": 14.66}, "agreement": "They agree on its sign, and span 0.20 eV (1% of ωB97M-V's).", "of_which_eV": {"zero-point": -0.05, "spin–orbit": 0.02}, "dissociation_energy_of_HfFCl3⁺_into_these_in_ωB97M-V_eV": 3.14}, {"dissociative ionisation": "e⁻ + HfFCl3 → HfCl3 + F⁺ + 2 e⁻", "eV": {"ωB97M-V": 24.28, "PBE0-D3(BJ)": 24.14, "r²SCAN-D4": 24.39, "B2GP-PLYP-D3(BJ)": 24.22, "CCSD(T)": 24.19}, "agreement": "They agree on its sign, and span 0.25 eV (1% of ωB97M-V's).", "of_which_eV": {"zero-point": -0.07, "spin–orbit": 0.03}, "dissociation_energy_of_HfFCl3⁺_into_these_in_ωB97M-V_eV": 12.79}, {"dissociative attachment": "e⁻ + HfFCl3 → HfCl3⁻ + F", "eV": {"ωB97M-V": 5.52, "PBE0-D3(BJ)": 5.51, "r²SCAN-D4": 5.76, "B2GP-PLYP-D3(BJ)": 5.52, "CCSD(T)": 5.42}, "agreement": "They agree on its sign, and span 0.34 eV (6% of ωB97M-V's).", "of_which_eV": {"zero-point": -0.08, "spin–orbit": 0.02}, "dissociation_energy_of_HfFCl3⁻_into_these_in_ωB97M-V_eV": 6.53}, {"dissociative attachment": "e⁻ + HfFCl3 → HfCl3 + F⁻", "eV": {"ωB97M-V": 3.52, "PBE0-D3(BJ)": 3.49, "r²SCAN-D4": 3.58, "B2GP-PLYP-D3(BJ)": 3.5, "CCSD(T)": 3.52}, "agreement": "They agree on its sign, and span 0.09 eV (3% of ωB97M-V's).", "of_which_eV": {"zero-point": -0.07, "spin–orbit": 0.03}, "dissociation_energy_of_HfFCl3⁻_into_these_in_ωB97M-V_eV": 4.53}, {"ion pair": "e⁻ + HfFCl3 → HfCl3⁺ + F⁻ + e⁻", "eV": {"ωB97M-V": 11.3, "PBE0-D3(BJ)": 11.24, "r²SCAN-D4": 11.35, "B2GP-PLYP-D3(BJ)": 11.25, "CCSD(T)": 11.32}, "agreement": "They agree on its sign, and span 0.11 eV (1% of ωB97M-V's).", "of_which_eV": {"zero-point": -0.05, "spin–orbit": 0.02}}]}, {"parts": [{"species": "HfFCl2", "name": "dichlorofluorohafnium", "spins": {"HfFCl2": "doublet", "HfFCl2⁺": "singlet", "HfFCl2⁻": "singlet"}, "in_ωB97M-V_eV": {"adiabatic ionisation energy": 7.86, "adiabatic electron affinity": 1.34}}, {"species": "Cl", "name": "chlorine atom", "spins": {"Cl": "doublet", "Cl⁺": "triplet", "Cl⁻": "singlet"}, "in_ωB97M-V_eV": {"adiabatic ionisation energy": 12.99, "adiabatic electron affinity": 3.59}}], "thresholds": [{"bond dissociation energy at 0 K": "HfFCl3 → HfFCl2 + Cl", "eV": {"ωB97M-V": 5.26, "PBE0-D3(BJ)": 5.19, "r²SCAN-D4": 5.26, "B2GP-PLYP-D3(BJ)": 5.26, "CCSD(T)": 5.22}, "agreement": "They agree on its sign, and span 0.07 eV (1% of ωB97M-V's).", "of_which_eV": {"zero-point": -0.05, "spin–orbit": -0.02}}, {"dissociative ionisation": "e⁻ + HfFCl3 → HfFCl2⁺ + Cl + 2 e⁻", "eV": {"ωB97M-V": 13.11, "PBE0-D3(BJ)": 13.05, "r²SCAN-D4": 13.13, "B2GP-PLYP-D3(BJ)": 13.13, "CCSD(T)": 13.11}, "agreement": "They agree on its sign, and span 0.08 eV (1% of ωB97M-V's).", "of_which_eV": {"zero-point": -0.03, "spin–orbit": -0.04}, "dissociation_energy_of_HfFCl3⁺_into_these_in_ωB97M-V_eV": 1.62}, {"dissociative ionisation": "e⁻ + HfFCl3 → HfFCl2 + Cl⁺ + 2 e⁻", "eV": {"ωB97M-V": 18.24, "PBE0-D3(BJ)": 18.17, "r²SCAN-D4": 18.29, "B2GP-PLYP-D3(BJ)": 18.15, "CCSD(T)": 18.12}, "agreement": "They agree on its sign, and span 0.17 eV (1% of ωB97M-V's).", "of_which_eV": {"zero-point": -0.05, "spin–orbit": 0.01}, "dissociation_energy_of_HfFCl3⁺_into_these_in_ωB97M-V_eV": 6.75}, {"dissociative attachment": "e⁻ + HfFCl3 → HfFCl2⁻ + Cl", "eV": {"ωB97M-V": 3.92, "PBE0-D3(BJ)": 3.99, "r²SCAN-D4": 4.17, "B2GP-PLYP-D3(BJ)": 3.94, "CCSD(T)": 3.79}, "agreement": "They agree on its sign, and span 0.38 eV (10% of ωB97M-V's).", "of_which_eV": {"zero-point": -0.06, "spin–orbit": -0.02}, "dissociation_energy_of_HfFCl3⁻_into_these_in_ωB97M-V_eV": 4.93}, {"dissociative attachment": "e⁻ + HfFCl3 → HfFCl2 + Cl⁻", "eV": {"ωB97M-V": 1.67, "PBE0-D3(BJ)": 1.67, "r²SCAN-D4": 1.69, "B2GP-PLYP-D3(BJ)": 1.75, "CCSD(T)": 1.7}, "agreement": "They agree on its sign, and span 0.08 eV (5% of ωB97M-V's).", "of_which_eV": {"zero-point": -0.05, "spin–orbit": 0.02}, "dissociation_energy_of_HfFCl3⁻_into_these_in_ωB97M-V_eV": 2.68}, {"ion pair": "e⁻ + HfFCl3 → HfFCl2⁺ + Cl⁻ + e⁻", "eV": {"ωB97M-V": 9.53, "PBE0-D3(BJ)": 9.53, "r²SCAN-D4": 9.56, "B2GP-PLYP-D3(BJ)": 9.62, "CCSD(T)": 9.59}, "agreement": "They agree on its sign, and span 0.09 eV (1% of ωB97M-V's).", "of_which_eV": {"zero-point": -0.03, "spin–orbit": 0.0}}]}], "notes": ["In ωB97M-V the lowest dissociative ionisation here is e⁻ + HfFCl3 → HfFCl2⁺ + Cl + 2 e⁻, at 13.11 eV. It's the lowest in the other methods too.", "In ωB97M-V the lowest dissociative attachment here is e⁻ + HfFCl3 → HfFCl2 + Cl⁻, at 1.67 eV. It's the lowest in the other methods too."]}, "structures": [{"species": "HfFCl3", "spin": "singlet", "in_ωB97X-D3(BJ)": {"parts": [{"part": "Hf", "count": 1, "Hirshfeld_charge_e": 0.76}, {"part": "F", "count": 1, "distances_Å": {"Hf–F": 1.886}, "Hirshfeld_charge_e": -0.24}, {"part": "Cl", "count": 3, "distances_Å": {"Hf–Cl": 2.322}, "Hirshfeld_charge_e": -0.17}], "angles_degrees": {"Cl–Hf–Cl": [110], "Cl–Hf–F": [109]}, "zero_point_energy_eV": 0.153, "harmonic_wavenumbers_cm⁻¹": "100 101 103 144 146 395 405 405 667", "atoms_Å": "Hf 0.000 0.000 0.000; F 1.373 -1.036 -0.774; Cl 0.734 2.195 0.190; Cl -0.497 -0.858 2.100; Cl -1.876 -0.102 -1.364"}}, {"species": "HfFCl3⁺", "spin": "doublet", "⟨S²⟩_in_ωB97M-V": 0.76, "starts_relaxed": {"by the learned potential": 22, "by DFT": 9}, "in_ωB97X-D3(BJ)": {"parts": [{"part": "Hf", "count": 1, "Hirshfeld_charge_e": 0.99, "Hirshfeld_spin": 0.0}, {"part": "F", "count": 1, "distances_Å": {"Hf–F": 1.857}, "Hirshfeld_charge_e": -0.19, "Hirshfeld_spin": 0.0}, {"part": "Cl", "count": 2, "distances_Å": {"Hf–Cl": 2.4}, "Hirshfeld_charge_e": 0.13, "Hirshfeld_spin": 0.5}, {"part": "Cl", "count": 1, "distances_Å": {"Hf–Cl": 2.27}, "Hirshfeld_charge_e": -0.05, "Hirshfeld_spin": 0.0}], "angles_degrees": {"Cl–Hf–Cl": [68, 116], "Cl–Hf–F": [116, 117]}, "zero_point_energy_eV": 0.148, "harmonic_wavenumbers_cm⁻¹": "60 81 88 139 185 284 381 448 716", "atoms_Å": "Hf 0.000 0.000 0.000; F 1.423 -0.856 -0.832; Cl -0.005 2.399 -0.082; Cl -0.699 -0.930 1.948; Cl -1.723 0.836 -1.445"}}, {"species": "HfFCl3⁻", "spin": "doublet", "⟨S²⟩_in_ωB97M-V": 0.75, "starts_relaxed": {"by the learned potential": 22, "by DFT": 9}, "in_ωB97X-D3(BJ)": {"parts": [{"part": "Hf", "count": 1, "Hirshfeld_charge_e": 0.38, "Hirshfeld_spin": 0.87}, {"part": "F", "count": 1, "distances_Å": {"Hf–F": 1.946}, "Hirshfeld_charge_e": -0.33, "Hirshfeld_spin": 0.02}, {"part": "Cl", "count": 2, "distances_Å": {"Hf–Cl": 2.428}, "Hirshfeld_charge_e": -0.35, "Hirshfeld_spin": 0.04}, {"part": "Cl", "count": 1, "distances_Å": {"Hf–Cl": 2.439}, "Hirshfeld_charge_e": -0.36, "Hirshfeld_spin": 0.04}], "angles_degrees": {"Cl–Hf–Cl": [95, 146], "Cl–Hf–F": [95, 144]}, "zero_point_energy_eV": 0.125, "harmonic_wavenumbers_cm⁻¹": "60 82 104 104 164 301 315 320 569", "atoms_Å": "Hf 0.000 0.000 0.000; F 1.733 -0.856 -0.227; Cl 0.798 2.233 -0.521; Cl -0.762 -1.522 1.732; Cl -2.197 0.306 -1.013"}}], "run_times": ["ωB97X-D3(BJ) relaxations of a neutral species, with its vibrations, and its single points in four functionals and with spin–orbit coupling, and its ions at that structure, its Hartree–Fock orbitals and its dipole in small fields, in PySCF (5 atoms): 756 s on 8 vCPUs (AMD EPYC).", "CCSD(T) in a quadruple-zeta basis, in PySCF, 18 runs (4 to 5 atoms): 78 to 1,595 s each on 16 vCPUs (AMD EPYC, Intel Xeon).", "search over the ions' shapes, conformers and spins, with the learned potential OrbMol-v2, 3 runs (4 to 5 atoms): 16 to 37 s each on 4 vCPUs (AMD EPYC, Intel Xeon).", "ωB97X-D3(BJ) relaxations of a cation, with its vibrations, and its single points in four functionals and with spin–orbit coupling, in PySCF (5 atoms): 684 s on 8 vCPUs (AMD EPYC).", "ωB97X-D3(BJ) relaxations of an anion, with its vibrations, and its single points in four functionals and with spin–orbit coupling, in PySCF (5 atoms): 571 s on 8 vCPUs (AMD EPYC).", "ωB97X-D3(BJ) relaxations of a neutral species, with its vibrations, and its single points in four functionals and with spin–orbit coupling, and its ions at that structure, its Hartree–Fock orbitals and its dipole in small fields, in PySCF, 4 runs (1 to 4 atoms): 14 to 545 s each on 4 vCPUs (AMD EPYC).", "ωB97X-D3(BJ) relaxations of a cation, with its vibrations, and its single points in four functionals and with spin–orbit coupling, in PySCF, 4 runs (1 to 4 atoms): 10 to 376 s each on 4 vCPUs (AMD EPYC).", "ωB97X-D3(BJ) relaxations of an anion, with its vibrations, and its single points in four functionals and with spin–orbit coupling, in PySCF, 4 runs (1 to 4 atoms): 13 to 726 s each on 4 vCPUs (AMD EPYC).", "CCSD(T) in a quadruple-zeta basis, in PySCF, 6 runs (1 atoms): 6 to 10 s each on 4 vCPUs (AMD EPYC)."]}